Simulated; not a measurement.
{"formula": "Hf2Zn2In", "space_group": "Cmmm", "property": "electric field gradients and quadrupole couplings", "method": {"name": "r²SCAN", "program": "dft", "known_error": "In our tests on 74 crystals, 83 quadrupole couplings of various elements lay typically 10% from the measured ones, and within 25% four times in five, though small ones can be far off."}, "notes": ["The gradients are for atoms at rest. Vzz is the tensor's principal value of largest size. A coupling is the size of eQVzz/h, for the isotope's tabulated quadrupole moment Q (Stone, IAEA, INDC(NDS)-0833, 2021).", "Spin–orbit coupling is left out, which can move the gradients at and beside Hf and In. In our tests it moved some heavy elements' by next to nothing, and Bi's in Bi₂Se₃ by over half."], "caution": "Some of these results are doubtful; see the notes after them.", "structure": {"cell": {"a": 4.273, "b": 13.533, "c": 3.17}, "sites": [["Hf", "4i", 0, 0.1228, 0], ["Zn", "4j", 0, 0.2977, 0.5], ["In", "2c", 0.5, 0, 0.5]], "relaxed_in": "r²SCAN", "starting_structure": "a calculated one from the Open Quantum Materials Database"}, "values": {"sites": {"Hf": {"Vzz_1e21_V_per_m2": -20.5, "asymmetry": 0.35, "isotope": "177Hf", "quadrupole_coupling_size_MHz": 1669, "highest_NQR_line_MHz": 353}, "Zn": {"Vzz_1e21_V_per_m2": -2.77, "asymmetry": 0.91, "isotope": "67Zn", "quadrupole_coupling_size_MHz": 8.16, "highest_NQR_line_MHz": 2.19}, "In": {"Vzz_1e21_V_per_m2": 9.99, "asymmetry": 0.82, "Vzz_axis": "along c", "isotope": "115In", "quadrupole_coupling_size_MHz": 186, "highest_NQR_line_MHz": 29.3}}}, "ground_state": {"method": "r²SCAN", "program": "dft", "energy_above_hull_meV_per_atom": 0, "magnetic_order": "none"}, "notes_on_the_results": {"notes": ["By Löwdin's projections, In's p orbital along the axis of Vzz holds 0.78 electrons, and the two across it 1.00 each on average. These counts move charge from anions to cations, so they compare only between sites with like neighbours, and to about 0.03 electron. In our tests such counts followed large changes of a gradient, but not always those of about 10%.", "At Hf and Zn, a coarser mesh of k-points may change the gradient by up to a quarter, or by 0.04 × 10²¹ V/m² where it is small.", "Where the asymmetry is near 1, Vzz's sign and axis say little."]}, "run_times": {"this_property": ["r²SCAN single point with electric field gradients (5 atoms, 4,160 k-points): 20 s on 16 vCPUs (AMD EPYC).", "r²SCAN single point with electric field gradients (5 atoms, 1,950 k-points): 34 s on 4 vCPUs (AMD EPYC).", "r²SCAN single point (5 atoms, 936 k-points): 25 s on 4 vCPUs (AMD EPYC).", "Together these used 9.3 vCPU-minutes."]}}